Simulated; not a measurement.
{"step": "H in the O vacancy → the vacancy + H on a nearby anion, in a cell of charge +1", "site": "a vacancy of O", "place": "5.9 Å into the monoclinic HfO₂ from interface 1, monoclinic HfO₂(001) under amorphous SiO₂", "stack": "monoclinic HfO₂(001) on amorphous SiO₂", "series": ["the reactions of one O vacancy (at O52, a vacancy of O) in a stack of monoclinic HfO₂(001) on amorphous SiO₂, by the reagent", "the step H in the O vacancy → the vacancy + H on a nearby anion, in a cell of charge +1, at the O vacancy of monoclinic HfO₂ in a stack of monoclinic HfO₂(001) on amorphous SiO₂, by its depth at interface 1, monoclinic HfO₂(001) under amorphous SiO₂"], "model": "The clean cell has 267 atoms and is 11.5 × 11.6 Å in the plane. It repeats 13 Å of monoclinic HfO₂ and 14 Å of amorphous SiO₂, with no vacuum. The periodic stack has 13 Å of monoclinic HfO₂(001), at its own lattice, and 14 Å of amorphous SiO₂, with two abrupt interfaces and no hydrogen. The glass was melted and quenched between the crystal's faces, with springs to keep the crystal whole, on the learned potential NEP89, and then annealed on the learned potential PET-MAD, while a restraint kept the layers from polarising along the normal. This one was chosen from 8 that r²SCAN relaxed, by their energies, gaps, built-in fields and odd coordinations. r²SCAN aged it by keeping whichever of 377 local disturbances lowered it, and relaxed its atoms and its period. It is one model of many possible local structures.", "method": "Plane-wave PAW DFT in our DFT code, with waves that fade out about a cutoff of 510 eV and end at 561, the one k-point (¼, ¼, ¼) and 0.01 eV of Gaussian smearing. A model of springs sketched routes for this step, with its possible partners and the sides from which they meet. A learned potential followed those, and proposed 4 routes. The meta-GGA r²SCAN took a single point at each one's top, and relaxed the ends of each, with all atoms free in a fixed lattice. It ran a climbing-image nudged elastic band of five inner images on 2 of them, and the one with about the lowest top is given, with a preference for the named bonds and for low ends. The screened hybrid HSE06 then relaxed that route's ends and band again. The values in the double range-separated hybrid HISS are single points on HSE06's structures. A charge's periodic images are removed by this study's own solution of Komsa and Pasquarello's model for layered dielectrics. A band edge is the bulk's in the same functional, lined up by the potential in its layer. Every functional's start, top and end were solved with a search for lower electronic states. This is one step at one site of one model, and another mechanism can be lower. The energies have no vibrations, tunnelling or temperature.", "known_errors": "Against 10 measured activation energies of H₂'s reaction with dangling bonds and of the H's loss, with zero-point terms, HSE06 was 0.35 eV off on average (16% of their size). That missed our marks, but beat predicting no change between like cases. The others' mean misses were: HISS 0.36 eV (17%), r²SCAN 0.39 eV (18%). At the Si and Ge of a channel, its barriers counted from H₂ in the gas were on average 0.33 eV too low (21%), and its energies to free an H atom 0.48 eV too high (18%). Some of the measured barriers count from H₂ dissolved in the oxide, which could move that first error by 0.1 eV (6%) either way. Those are all in Si, SiGe, SiC or SiO₂, and no other material's, passivant's or step's energy was checked. In 162 cases drawn at random, a wider search from another seed found a top over 0.1 eV lower in r²SCAN for 11, by up to 1.05 eV (65% of its barrier). In 124 cases, VASP's r²SCAN barrier on the same structures differed by 0.01 eV on average (0.9%).", "notes": ["In r²SCAN the program warned that the band's barrier is doubtful.", "In r²SCAN no point of the path is higher than its end, which stands for the top."], "conventions": "The reaction energy is the end's less the start's. Each is this route's own local minimum, with the reactants or the products side by side, and their lowest form can lie well under it. Atoms keep their numbers in the clean stack, but for added ones and the site's own H, which follow those, and z runs across the layers. Each near atom is given in one periodic image, so a bond may cross the cell's edge. An IAO charge is an atom's charge in our DFT code's intrinsic atomic orbitals. This thin cell's gap is wider than the bulk's, so it can hold a carrier on atoms that it would leave in a thick layer.", "bonds_in_HSE06": {"broken": ["Hf23–H268", "Hf33–H268"], "formed": ["O53–H268"]}, "barrier_eV": {"HSE06": 2.88, "HISS": 3.09, "r²SCAN": 2.93}, "reverse_barrier_eV": {"HSE06": 0.04, "HISS": 0.08, "r²SCAN": 0.0}, "reaction_energy_eV": {"HSE06": 2.84, "HISS": 3.0, "r²SCAN": 2.93}, "agreement_of_the_functionals": {"spread_of_the_barrier": "0.21 eV, or 7% of HSE06's barrier", "all_give_the_reaction_energy_one_sign": true}, "paths": {"HSE06": {"distance_along_it_angstrom": [0.0, 0.35, 0.69, 1.08, 1.46, 1.8, 2.16], "uncorrected_energy_eV": [0.0, 0.07, 0.34, 1.02, 2.21, 2.88, 2.84], "lengths_angstrom": {"Hf23–H268": [2.25, 2.29, 2.42, 2.63, 2.84, 3.04, 3.17], "Hf27–H268": [2.08, 2.07, 2.05, 2.02, 2.02, 2.08, 2.24], "Hf33–H268": [2.19, 2.19, 2.24, 2.38, 2.54, 2.71, 3.0], "O53–H268": [2.75, 2.57, 2.34, 1.98, 1.55, 1.14, 1.01]}}, "r²SCAN": {"distance_along_it_angstrom": [0.0, 0.35, 0.61, 1.01, 1.3, 1.68, 1.95], "uncorrected_energy_eV": [0.0, 0.07, 0.26, 0.87, 1.64, 2.8, 2.93], "lengths_angstrom": {"Hf23–H268": [2.24, 2.29, 2.38, 2.58, 2.75, 2.97, 3.12], "Hf33–H268": [2.2, 2.19, 2.22, 2.37, 2.5, 2.67, 2.85], "O53–H268": [2.75, 2.58, 2.41, 2.07, 1.76, 1.31, 1.06]}}}, "hydrogen's_vibrations_in_r²SCAN": {"moving_atoms_with_all_others_held": ["H268"], "harmonic_modes_per_cm": {"start": [760, 1061, 1313], "top": [630, 1098, 2097], "end": [630, 1098, 2097]}, "zero_point_energy_to_add_eV": {"barrier": {"H": 0.043, "D": 0.03}, "reverse_barrier": {"H": 0.0, "D": 0.0}, "reaction_energy": {"H": 0.043, "D": 0.03}}}, "rates": {"about": "Estimates as (kT/h) exp(−barrier/kT), with any zero-point term above, and with no entropy or tunnelling. They are for atoms that already lie as at that end, so the supply of a reactant isn't in them. A barrier under 0.15 eV has none, nor has a path with no top between its ends, or an end that is held or that lies over a dip. The isotope ratio is from the harmonic partition functions of the modes above. An error of 0.1 eV is a factor of 18 at 125 °C, and of 6 at 400 °C.", "forward at 125 °C": {"log10_per_second": {"HSE06": -24.1, "HISS": -26.7}, "spread_in_decades": 2.6}, "forward at 400 °C": {"log10_per_second": {"HSE06": -8.7, "HISS": -10.3}, "spread_in_decades": 1.6}}, "electrons_in_HSE06": {"gap of monoclinic HfO₂, eV": 5.68, "start": {"iao_charges": {"H268": -0.34, "Hf23": 1.53, "Hf27": 1.49, "Hf33": 1.49, "O53": -0.75}, "localised orbitals over the valence edge of monoclinic HfO₂": [{"eV": 5.65, "spin": "both", "filling": 0.0, "largest_shares": {"Hf27": 0.1, "Hf23": 0.08, "H268": 0.06, "Hf33": 0.04}}]}, "top": {"iao_charges": {"H268": 0.18, "Hf23": 1.39, "Hf27": 1.33, "Hf33": 1.34, "O53": -0.76}, "localised orbitals over the valence edge of monoclinic HfO₂": [{"eV": 2.65, "spin": "both", "filling": 1.0, "largest_shares": {"H268": 0.28, "Hf27": 0.12, "Hf23": 0.11, "Hf33": 0.11}}, {"eV": 5.49, "spin": "both", "filling": 0.0, "largest_shares": {"Hf23": 0.17, "Hf27": 0.07, "H268": 0.06, "Hf29": 0.04}}]}, "end": {"iao_charges": {"H268": 0.3, "Hf23": 1.33, "Hf27": 1.31, "Hf33": 1.32, "O53": -0.74}, "localised orbitals over the valence edge of monoclinic HfO₂": [{"eV": 2.89, "spin": "both", "filling": 1.0, "largest_shares": {"H268": 0.18, "Hf23": 0.17, "Hf27": 0.16, "Hf33": 0.14}}, {"eV": 5.47, "spin": "both", "filling": 0.0, "largest_shares": {"Hf23": 0.17, "H268": 0.06, "Hf27": 0.06, "Hf29": 0.04}}]}}, "ends_in_HSE06": {"start": [{"atom": "H268", "bonds_angstrom": {"Hf27": 2.083, "Hf33": 2.195, "Hf23": 2.245}, "bond_angles_degrees": [105.2, 109.8, 144.6]}, {"atom": "Hf23", "bonds_angstrom": {"O59": 2.041, "O82": 2.071, "O61": 2.115, "O69": 2.126, "O77": 2.14, "O79": 2.189, "H268": 2.245}}, {"atom": "Hf27", "bonds_angstrom": {"O53": 2.025, "O67": 2.071, "H268": 2.083, "O64": 2.132, "O89": 2.157, "O74": 2.193, "O73": 2.213}}, {"atom": "Hf33", "bonds_angstrom": {"O92": 2.021, "O89": 2.039, "O108": 2.115, "O79": 2.151, "O114": 2.164, "O70": 2.177, "H268": 2.195}}, {"atom": "O53", "bonds_angstrom": {"Hf27": 2.025, "Hf24": 2.087, "Hf18": 2.135}, "bond_angles_degrees": [103.5, 108.4, 147.6]}], "end": [{"atom": "H268", "bonds_angstrom": {"O53": 1.006}}, {"atom": "Hf23", "bonds_angstrom": {"O59": 2.045, "O82": 2.076, "O69": 2.136, "O61": 2.142, "O79": 2.188, "O77": 2.335}}, {"atom": "Hf27", "bonds_angstrom": {"O73": 2.091, "O67": 2.095, "O64": 2.11, "O89": 2.153, "O53": 2.18, "O74": 2.223}}, {"atom": "Hf33", "bonds_angstrom": {"O92": 2.016, "O89": 2.037, "O79": 2.147, "O108": 2.167, "O114": 2.201, "O70": 2.223}}, {"atom": "O53", "bonds_angstrom": {"H268": 1.006, "Hf24": 2.179, "Hf27": 2.18, "Hf18": 2.274}, "bond_angles_degrees": [80.1, 96.6, 101.3, 106.1, 124.1, 148.9]}]}, "near_atoms_in_HSE06_angstrom": {"start": {"H268": [0.84, 1.11, 0.76], "O53": [0.05, -1.3, -0.32], "Hf27": [1.84, -0.69, 0.42], "O70": [-1.88, 0.01, 1.4], "O76": [-2.28, 0.29, -1.2], "O89": [0.77, -0.91, 2.29], "Hf24": [-1.99, -1.59, 0.01], "Hf33": [-0.27, 0.81, 2.63], "O82": [0.73, 1.99, -1.81], "O99": [-0.06, -0.4, -2.9], "Hf23": [0.33, 3.11, -0.12], "O79": [-0.99, 2.51, 1.52], "Hf13": [-1.09, 1.38, -2.63], "Hf18": [0.39, -2.26, -2.19], "O64": [3.02, 0.41, -0.97], "O74": [2.3, -2.05, -1.24], "O87": [-1.59, -2.58, -1.86], "O60": [-1.53, -3.4, 0.8], "O73": [3.42, 0.23, 1.66], "O67": [2.67, -2.32, 1.4], "O92": [1.46, 1.61, 3.28], "O59": [2.35, 3.28, -0.39], "O66": [0.69, -4.2, -0.98], "Hf22": [2.57, -3.94, -0.03]}, "top, those over 0.1 Å from the start": {"H268": [0.0, 0.0, 0.0], "O53": [-0.01, -1.1, -0.3], "Hf27": [1.93, -0.64, 0.48], "O82": [0.73, 2.06, -1.89], "Hf23": [0.35, 3.02, -0.09]}, "end, those over 0.1 Å from the start": {"H268": [-0.12, -0.14, -0.26], "O53": [-0.02, -1.14, -0.31], "Hf27": [1.93, -0.6, 0.5], "Hf24": [-2.11, -1.63, 0.04], "Hf23": [0.37, 2.98, -0.06]}}, "other_routes_in_r²SCAN": ["Its end relaxed to the start's bonds, or most of the way.", "Its top lies 0.14 eV over the given one's."], "run_times": ["r²SCAN relaxation in our DFT code (267 atoms): 128 s on 16 vCPUs (AMD EPYC).", "r²SCAN single point with a search for lower states in our DFT code, 3 runs (267 atoms): 174 to 564 s each on 32 vCPUs (AMD EPYC, AMD EPYC 9755, Intel Xeon).", "sketches of the reaction's routes from a model of springs: 3 s on 2 vCPUs (AMD EPYC).", "searches for saddles and their ends with a learned potential, and not DFT (267 atoms): 21 s on one shared H100.", "r²SCAN single point in our DFT code, 4 runs (267 atoms): 69 to 241 s each on 16 vCPUs (AMD EPYC, Intel Xeon).", "r²SCAN relaxation of a reaction's end in our DFT code, 8 runs (267 atoms): 99 to 555 s each on 16 vCPUs (AMD EPYC, Intel Xeon).", "r²SCAN elastic band in our DFT code, 2 runs (267 atoms): 497 to 1,135 s each on 32 vCPUs (AMD EPYC, Intel Xeon).", "HSE06 relaxation in our DFT code (267 atoms): 445 s on 32 vCPUs (AMD EPYC).", "HSE06 single point with a search for lower states in our DFT code (267 atoms): 61 s on one H200.", "HSE06 relaxation of a reaction's end in our DFT code, 2 runs (267 atoms): 260 to 762 s each on 32 vCPUs (Intel Xeon).", "HSE06 elastic band in our DFT code (267 atoms): 4,724 s on 60 vCPUs (Intel Xeon).", "HSE06 single point with a search for lower states in our DFT code, 3 runs (267 atoms): 1,679 to 10,236 s each on 32 vCPUs (Intel Xeon).", "HISS single point with a search for lower states in our DFT code, 3 runs (267 atoms): 2,355 to 4,697 s each on 32 vCPUs (AMD EPYC 9755, Intel Xeon).", "HISS single point with a search for lower states in our DFT code (267 atoms): 89 s on one H200.", "r²SCAN displacements of hydrogen in our DFT code, 2 runs (267 atoms): 430 to 491 s each on 16 vCPUs (Intel Xeon 6975P-C)."]}